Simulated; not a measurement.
{"material": "β-AlGaO₃/β-Al₁.₅Ga₀.₅O₃ on β-Al₁.₅Ga₀.₅O₃(−201)", "family": "junctions of β-Ga₂O₃'s alloys", "design": {"substrate": "beta-Al1.5Ga0.5O3", "face": "-201", "first": "beta-AlGaO3", "second": "beta-Al1.5Ga0.5O3"}, "junction": "β-AlGaO₃/β-Al₁.₅Ga₀.₅O₃ on β-Al₁.₅Ga₀.₅O₃(−201)", "structure": "β-gallia", "substrate": "β-Al₁.₅Ga₀.₅O₃", "face": "(−201)", "method": {"program": "dft", "version": "0.2.0 for most permittivities and relaxations of superlattices", "settings": "PAW at 520 eV. Each layer is relaxed in r²SCAN as a strained bulk crystal. Its band edges are those of a dielectric-dependent hybrid, which is PBE0 with its share of exact exchange set once to the inverse of the layer's electronic permittivity in r²SCAN. r²SCAN adds the shifts from a finer k-mesh and from spin–orbit coupling. The potentials at the atoms of an r²SCAN superlattice line up the two layers, whose middles are held while the interfaces relax, and the barriers are the mean of its two interfaces'."}, "check_against_measurements": {"summary": "The barrier for electrons was compared with 10 measured junctions of β-(Al,Ga)₂O₃ on β-Ga₂O₃ (Bhuiyan et al., 2020, 2021 and 2023; Wakabayashi et al., 2018), each a valence offset from photoemission plus measured gaps, with up to 52% Al, which was rounded to eighths. Its mean error was 0.07 eV in a value and 0.12 eV in a change between two junctions, but nine of the ten come from one laboratory and are uncertain by 0.15 to 0.2 eV, and four are on (100), which isn't offered here since its calculated value depends by up to 0.2 eV on where the alloy's cell is cut. The barrier for holes, on which the type of alignment rests, failed its check, and the face's effect, alloys with In or more Al, other substrates and the gaps are unchecked.", "properties": {"barrier for electrons": {"bar": "met", "least_change_taken_as_resolved": "0.2 eV"}}, "failed": {"barrier for holes": "an error in a change of 0.133 eV, against a bar of 0.06 and 0.125 for predicting no change"}}, "warnings": "An alloy is one small ordered cell, the interfaces are undoped, and the atoms don't vibrate. Whether a layer could be grown, or would relax its strain, separate or take another structure, is untested.", "definitions": "The barrier for electrons is the second layer's conduction edge less the first's, and that for holes is the first's valence edge less the second's. Of the four methods, the last is the result, and the only one that the check against measurements speaks of. The substrate only sets the lattice in the plane. Strain is positive under tension, against a lattice that in an alloy is interpolated linearly between calculated ones.", "barriers_from_the_first_layer_into_the_second_eV": {"r²SCAN": {"electrons": 0.382, "holes": 0.041}, "HSE06": {"electrons": 0.351, "holes": 0.051}, "dielectric-dependent hybrid": {"electrons": 0.414, "holes": 0.17}, "that hybrid with spin–orbit coupling": {"electrons": 0.414, "holes": 0.17}}, "calculated_alignment": "straddling (type I)", "layers": [{"material": "β-AlGaO₃", "is_an_ordered_model_of_an_alloy": true, "strains_along_the_cell_vectors_in_the_plane_percent": [-0.95, -1.08], "principal_strains_in_the_plane_percent": [-1.08, -0.95], "strain_along_the_growth_percent": 0.53, "mean_bonds_A": {"Al–O": 1.921, "Ga–O in tetrahedra": 1.837}, "electronic_permittivity_r2scan": 3.33, "share_of_exact_exchange": 0.3, "orbitals_of_the_edges_r2scan": {"valence": {"O 2p": 0.983, "Ga 4p": 0.006}, "conduction": {"O 2s": 0.31, "O 2p": 0.06, "Al 3s": 0.191, "Ga 4s": 0.427, "Ga 4p": 0.011}}, "gap_eV": {"r²SCAN": 4.028, "HSE06": 5.182, "dielectric-dependent hybrid": 6.458, "that hybrid with spin–orbit coupling": 6.459}, "structure_before_relaxing_A": {"symbols": ["O", "O", "O", "O", "O", "O", "O", "O", "O", "O", "O", "O", "Al", "Al", "Al", "Al", "Ga", "Ga", "Ga", "Ga"], "cell": [[14.325153, 0.0, 0.0], [0.0, 2.942, 0.0], [3.391603, 0.0, 4.64193]], "positions": [[3.214229, 0.0, 1.007299], [10.376806, 1.471, 1.007299], [12.707656, 0.0, 1.021225], [5.545079, 1.471, 1.021225], [8.004051, 0.0, 1.230112], [15.166627, 1.471, 1.230112], [9.712705, 0.0, 3.411819], [2.550129, 1.471, 3.411819], [5.009101, 0.0, 3.620706], [12.171677, 1.471, 3.620706], [14.502527, 0.0, 3.634631], [7.33995, 1.471, 3.634631], [4.890902, 0.0, 0.027852], [12.053478, 1.471, 0.027852], [12.825854, 0.0, 4.614079], [5.663278, 1.471, 4.614079], [14.341657, 0.0, 1.787143], [7.17908, 1.471, 1.787143], [3.3751, 0.0, 2.854787], [10.537676, 1.471, 2.854787]]}, "structure_after_relaxing_A": {"symbols": ["O", "O", "O", "O", "O", "O", "O", "O", "O", "O", "O", "O", "Al", "Al", "Al", "Al", "Ga", "Ga", "Ga", "Ga"], "cell": [[14.325153, 0.0, 0.0], [0.0, 2.942, 0.0], [3.362864, 0.0, 4.637975]], "positions": [[3.21363, 0.0, 0.976182], [10.376206, 1.471, 0.976182], [12.672065, 0.0, 0.990446], [5.509488, 1.471, 0.990446], [8.041807, 0.0, 1.192276], [15.204384, 1.471, 1.192276], [9.64621, -0.0, 3.445699], [2.483633, 1.471, 3.445699], [5.015952, -0.0, 3.647529], [12.178529, 1.471, 3.647529], [14.474387, -0.0, 3.661793], [7.311811, 1.471, 3.661793], [4.877242, 0.0, 0.007213], [12.039818, 1.471, 0.007213], [12.810775, -0.0, 4.630762], [5.648199, 1.471, 4.630762], [14.308444, -0.0, 1.801894], [7.145867, 1.471, 1.801894], [3.379573, 0.0, 2.836081], [10.54215, 1.471, 2.836081]]}}, {"material": "β-Al₁.₅Ga₀.₅O₃", "is_an_ordered_model_of_an_alloy": true, "strains_along_the_cell_vectors_in_the_plane_percent": [0.0, 0.0], "principal_strains_in_the_plane_percent": [0.0, 0.0], "strain_along_the_growth_percent": -0.07, "mean_bonds_A": {"Al–O": 1.928, "Al–O in tetrahedra": 1.771, "Ga–O in tetrahedra": 1.837}, "electronic_permittivity_r2scan": 3.16, "share_of_exact_exchange": 0.317, "orbitals_of_the_edges_r2scan": {"valence": {"O 2p": 0.98, "Al 3p": 0.01}, "conduction": {"O 2s": 0.3, "O 2p": 0.085, "Al 3s": 0.257, "Al 3p": 0.016, "Ga 4s": 0.339}}, "gap_eV": {"r²SCAN": 4.451, "HSE06": 5.583, "dielectric-dependent hybrid": 7.043, "that hybrid with spin–orbit coupling": 7.043}, "structure_before_relaxing_A": {"symbols": ["O", "O", "O", "O", "O", "O", "O", "O", "O", "O", "O", "O", "Al", "Al", "Al", "Al", "Al", "Ga", "Al", "Ga"], "cell": [[14.325153, 0.0, 0.0], [0.0, 2.942, 0.0], [3.343891, 0.0, 4.57529]], "positions": [[3.203876, 0.0, 0.992838], [10.366453, 1.471, 0.992838], [12.697159, 0.0, 1.006564], [5.534582, 1.471, 1.006564], [7.991407, 0.0, 1.212452], [15.153984, 1.471, 1.212452], [9.677637, 0.0, 3.362838], [2.515061, 1.471, 3.362838], [4.971885, 0.0, 3.568726], [12.134462, 1.471, 3.568726], [14.465169, 0.0, 3.582452], [7.302592, 1.471, 3.582452], [4.890615, 0.0, 0.027452], [12.053192, 1.471, 0.027452], [12.778429, 0.0, 4.547839], [5.615852, 1.471, 4.547839], [14.323288, 0.0, 1.761487], [7.160711, 1.471, 1.761487], [3.345757, 0.0, 2.813804], [10.508333, 1.471, 2.813804]]}, "structure_after_relaxing_A": {"symbols": ["O", "O", "O", "O", "O", "O", "O", "O", "O", "O", "O", "O", "Al", "Al", "Al", "Al", "Al", "Ga", "Al", "Ga"], "cell": [[14.325153, 0.0, 0.0], [0.0, 2.942, 0.0], [3.348501, 0.0, 4.571958]], "positions": [[3.188317, -0.0, 1.02636], [10.414998, 1.471, 0.946101], [12.755932, 0.0, 0.943099], [5.495073, 1.471, 0.998273], [8.058493, 0.0, 1.163634], [15.134179, 1.471, 1.226789], [9.615161, -0.0, 3.408324], [2.539475, 1.471, 3.345169], [4.917722, -0.0, 3.628859], [12.178581, 1.471, 3.573685], [14.485337, 0.0, 3.545599], [7.258656, 1.471, 3.625858], [4.839813, -0.0, 0.031655], [12.090668, 1.471, -0.023283], [12.83384, 0.0, 4.540303], [5.582986, 1.471, 4.595241], [14.320779, -0.0, 1.751688], [7.15176, 1.471, 1.763089], [3.352875, 0.0, 2.82027], [10.521894, 1.471, 2.808869]]}}], "superlattice": {"thicknesses_A": {"β-Al₁.₅Ga₀.₅O₃": 13.7, "β-AlGaO₃": 13.9}, "atoms_held": [1, 4, 7, 10, 13, 16, 19, 22, 25, 28, 31, 34, 37, 40, 43, 46, 49, 52, 55, 58, 61, 64, 67, 70, 73, 76, 79, 82, 85, 88, 91, 94, 97, 100, 103, 106, 109, 112, 115, 118], "structure_before_relaxing_A": {"symbols": ["O", "O", "O", "O", "O", "O", "O", "O", "O", "O", "O", "O", "O", "O", "O", "O", "O", "O", "O", "O", "O", "O", "O", "O", "O", "O", "O", "O", "O", "O", "O", "O", "O", "O", "O", "O", "Al", "Al", "Al", "Al", "Al", "Al", "Al", "Al", "Al", "Al", "Al", "Al", "Al", "Al", "Al", "Ga", "Ga", "Ga", "Al", "Al", "Al", "Ga", "Ga", "Ga", "O", "O", "O", "O", "O", "O", "O", "O", "O", "O", "O", "O", "O", "O", "O", "O", "O", "O", "O", "O", "O", "O", "O", "O", "O", "O", "O", "O", "O", "O", "O", "O", "O", "O", "O", "O", "Al", "Al", "Al", "Al", "Al", "Al", "Al", "Al", "Al", "Al", "Al", "Al", "Ga", "Ga", "Ga", "Ga", "Ga", "Ga", "Ga", "Ga", "Ga", "Ga", "Ga", "Ga"], "cell": [[14.325153, 0.0, 0.0], [0.0, 2.942, 0.0], [5.808942, 0.0, 27.629799]], "positions": [[3.188317, 0.0, 1.02636], [6.536818, 0.0, 5.598318], [9.885319, 0.0, 10.170276], [10.414998, 1.471, 0.946101], [13.763499, 1.471, 5.518059], [2.786847, 1.471, 10.090017], [12.755932, 0.0, 0.943099], [1.77928, 0.0, 5.515057], [5.127781, 0.0, 10.087015], [5.495073, 1.471, 0.998273], [8.843574, 1.471, 5.570231], [12.192075, 1.471, 10.142189], [8.058493, 0.0, 1.163634], [11.406994, 0.0, 5.735592], [14.755495, 0.0, 10.30755], [0.809026, 1.471, 1.226789], [4.157527, 1.471, 5.798747], [7.506028, 1.471, 10.370705], [9.615161, 0.0, 3.408324], [12.963662, 0.0, 7.980282], [16.312163, 0.0, 12.55224], [2.539475, 1.471, 3.345169], [5.887976, 1.471, 7.917127], [9.236477, 1.471, 12.489085], [4.917722, 0.0, 3.628859], [8.266223, 0.0, 8.200817], [11.614724, 0.0, 12.772775], [12.178581, 1.471, 3.573685], [15.527082, 1.471, 8.145643], [4.55043, 1.471, 12.717601], [14.485337, 0.0, 3.545599], [3.508685, 0.0, 8.117557], [6.857186, 0.0, 12.689515], [7.258656, 1.471, 3.625858], [10.607157, 1.471, 8.197816], [13.955658, 1.471, 12.769774], [4.839813, 0.0, 0.031655], [8.188314, 0.0, 4.603613], [11.536815, 0.0, 9.175571], [17.89961, 1.471, 27.606516], [1.114016, 1.471, 4.548675], [4.462517, 1.471, 9.120633], [12.83384, 0.0, 4.540303], [16.182341, 0.0, 9.112261], [5.205689, 0.0, 13.684219], [5.582986, 1.471, 4.595241], [8.931487, 1.471, 9.167199], [12.279988, 1.471, 13.739157], [14.320779, 0.0, 1.751688], [3.344127, 0.0, 6.323646], [6.692628, 0.0, 10.895604], [7.15176, 1.471, 1.763089], [10.500261, 1.471, 6.335047], [13.848762, 1.471, 10.907005], [3.352875, 0.0, 2.82027], [6.701376, 0.0, 7.392228], [10.049877, 0.0, 11.964186], [10.521894, 1.471, 2.808869], [13.870395, 1.471, 7.380827], [2.893743, 1.471, 11.952785], [13.259133, 0.0, 14.692056], [16.621997, 0.0, 19.330031], [5.659708, 0.0, 23.968006], [6.096556, 1.471, 14.692056], [9.45942, 1.471, 19.330031], [12.822284, 1.471, 23.968006], [8.392415, 0.0, 14.70632], [11.755279, 0.0, 19.344295], [15.118143, 0.0, 23.98227], [15.554991, 1.471, 14.70632], [4.592702, 1.471, 19.344295], [7.955566, 1.471, 23.98227], [3.762157, 0.0, 14.90815], [7.125021, 0.0, 19.546125], [10.487885, 0.0, 24.1841], [10.924734, 1.471, 14.90815], [14.287598, 1.471, 19.546125], [17.650462, 1.471, 24.1841], [5.36656, 0.0, 17.161573], [8.729424, 0.0, 21.799548], [12.092288, 0.0, 26.437523], [12.529136, 1.471, 17.161573], [15.892, 1.471, 21.799548], [19.254864, 1.471, 26.437523], [15.061455, 0.0, 17.363403], [18.424319, 0.0, 22.001378], [7.46203, 0.0, 26.639353], [7.898879, 1.471, 17.363403], [11.261743, 1.471, 22.001378], [14.624607, 1.471, 26.639353], [10.194737, 0.0, 17.377667], [13.557601, 0.0, 22.015642], [16.920465, 0.0, 26.653617], [17.357314, 1.471, 17.377667], [6.395025, 1.471, 22.015642], [9.757889, 1.471, 26.653617], [14.922745, 0.0, 13.723087], [3.960456, 0.0, 18.361062], [7.32332, 0.0, 22.999037], [7.760168, 1.471, 13.723087], [11.123032, 1.471, 18.361062], [14.485896, 1.471, 22.999037], [8.531125, 0.0, 18.346636], [11.893989, 0.0, 22.984611], [15.256853, 0.0, 27.622586], [15.693702, 1.471, 18.346636], [19.056566, 1.471, 22.984611], [8.094277, 1.471, 27.622586], [10.028794, 0.0, 15.517768], [13.391658, 0.0, 20.155743], [16.754522, 0.0, 24.793718], [17.19137, 1.471, 15.517768], [6.229081, 1.471, 20.155743], [9.591945, 1.471, 24.793718], [13.425076, 0.0, 16.551955], [16.78794, 0.0, 21.18993], [5.825651, 0.0, 25.827905], [6.2625, 1.471, 16.551955], [9.625364, 1.471, 21.18993], [12.988228, 1.471, 25.827905]]}, "structure_after_relaxing_A": {"symbols": ["O", "O", "O", "O", "O", "O", "O", "O", "O", "O", "O", "O", "O", "O", "O", "O", "O", "O", "O", "O", "O", "O", "O", "O", "O", "O", "O", "O", "O", "O", "O", "O", "O", "O", "O", "O", "Al", "Al", "Al", "Al", "Al", "Al", "Al", "Al", "Al", "Al", "Al", "Al", "Al", "Al", "Al", "Ga", "Ga", "Ga", "Al", "Al", "Al", "Ga", "Ga", "Ga", "O", "O", "O", "O", "O", "O", "O", "O", "O", "O", "O", "O", "O", "O", "O", "O", "O", "O", "O", "O", "O", "O", "O", "O", "O", "O", "O", "O", "O", "O", "O", "O", "O", "O", "O", "O", "Al", "Al", "Al", "Al", "Al", "Al", "Al", "Al", "Al", "Al", "Al", "Al", "Ga", "Ga", "Ga", "Ga", "Ga", "Ga", "Ga", "Ga", "Ga", "Ga", "Ga", "Ga"], "cell": [[14.325153, 0.0, 0.0], [0.0, 2.942, 0.0], [5.808942, 0.0, 27.629799]], "positions": [[3.199756, 0.0, 1.021839], [6.536818, 0.0, 5.598318], [9.882429, -0.0, 10.175579], [10.39571, 1.471, 0.961004], [13.763499, 1.471, 5.518059], [2.788127, 1.471, 10.088593], [12.745394, -0.0, 0.970567], [1.77928, 0.0, 5.515057], [5.125713, -0.0, 10.087513], [5.498394, 1.471, 0.983993], [8.843574, 1.471, 5.570231], [12.194751, 1.471, 10.136549], [8.047248, -0.0, 1.166915], [11.406994, 0.0, 5.735592], [14.759011, 0.0, 10.300977], [0.812712, 1.471, 1.204084], [4.157527, 1.471, 5.798747], [7.505045, 1.471, 10.376898], [9.611645, -0.0, 3.414897], [12.963662, 0.0, 7.980282], [16.323408, 0.0, 12.548959], [2.540458, 1.471, 3.338977], [5.887976, 1.471, 7.917127], [9.232791, 1.471, 12.51179], [4.91979, 0.0, 3.628361], [8.266223, 0.0, 8.200817], [11.625262, 0.0, 12.745307], [12.175905, 1.471, 3.579325], [15.527082, 1.471, 8.145643], [4.547109, 1.471, 12.731881], [14.488227, 0.0, 3.540295], [3.508685, 0.0, 8.117557], [6.845747, -0.0, 12.694035], [7.257376, 1.471, 3.627281], [10.607157, 1.471, 8.197816], [13.974946, 1.471, 12.75487], [4.856178, 0.0, 0.008181], [8.188314, 0.0, 4.603613], [11.537414, -0.0, 9.176767], [17.879625, 1.471, 27.638907], [1.114016, 1.471, 4.548675], [4.461001, 1.471, 9.119183], [12.833242, 0.0, 4.539107], [16.182341, 0.0, 9.112261], [5.189324, -0.0, 13.707693], [5.584502, 1.471, 4.596691], [8.931487, 1.471, 9.167199], [12.299973, 1.471, 13.706766], [14.326013, 0.0, 1.744532], [3.344127, 0.0, 6.323646], [6.687623, -0.0, 10.898953], [7.144986, 1.471, 1.764847], [10.500261, 1.471, 6.335047], [13.852313, 1.471, 10.897478], [3.35788, 0.0, 2.816921], [6.701376, 0.0, 7.392228], [10.044643, -0.0, 11.971342], [10.518343, 1.471, 2.818396], [13.870395, 1.471, 7.380827], [2.900517, 1.471, 11.951027], [13.245965, -0.0, 14.696013], [16.621997, 0.0, 19.330031], [5.661286, 0.0, 23.962087], [6.115646, 1.471, 14.67758], [9.45942, 1.471, 19.330031], [12.820711, 1.471, 23.969567], [8.404917, 0.0, 14.674035], [11.755279, 0.0, 19.344295], [15.119509, 0.0, 23.981873], [15.550735, 1.471, 14.720102], [4.592702, 1.471, 19.344295], [7.952492, 1.471, 23.988484], [3.772677, 0.0, 14.904957], [7.125021, 0.0, 19.546125], [10.48394, -0.0, 24.190483], [10.921281, 1.471, 14.935656], [14.287598, 1.471, 19.546125], [17.649744, 1.471, 24.176125], [5.370505, 0.0, 17.155191], [8.729424, 0.0, 21.799548], [12.081768, -0.0, 26.440716], [12.529854, 1.471, 17.169548], [15.892, 1.471, 21.799548], [19.258317, 1.471, 26.410017], [15.060089, -0.0, 17.363801], [18.424319, 0.0, 22.001378], [7.449528, -0.0, 26.671638], [7.901952, 1.471, 17.357189], [11.261743, 1.471, 22.001378], [14.628863, 1.471, 26.625571], [10.193159, -0.0, 17.383587], [13.557601, 0.0, 22.015642], [16.933633, 0.0, 26.64966], [17.358887, 1.471, 17.376107], [6.395025, 1.471, 22.015642], [9.738799, 1.471, 26.668093], [14.906298, -0.0, 13.744903], [3.960456, 0.0, 18.361062], [7.322386, 0.0, 22.997727], [7.781248, 1.471, 13.687517], [11.123032, 1.471, 18.361062], [14.487401, 1.471, 23.000117], [8.532058, -0.0, 18.347946], [11.893989, 0.0, 22.984611], [15.2733, 0.0, 27.60077], [15.692197, 1.471, 18.345556], [19.056566, 1.471, 22.984611], [8.073197, 1.471, 27.658156], [10.02173, -0.0, 15.526359], [13.391658, 0.0, 20.155743], [16.758685, 0.0, 24.791016], [17.197627, 1.471, 15.515942], [6.229081, 1.471, 20.155743], [9.588452, 1.471, 24.802866], [13.420913, -0.0, 16.554658], [16.78794, 0.0, 21.18993], [5.832715, 0.0, 25.819314], [6.265993, 1.471, 16.542807], [9.625364, 1.471, 21.18993], [12.981971, 1.471, 25.829732]]}}, "run_times": ["r²SCAN relaxation of a strained layer in the DFT code, 2 runs (20 atoms): 22 to 25 s each on 16 vCPUs (AMD EPYC, Intel Xeon).", "r²SCAN bands and permittivity of a strained layer in the DFT code, 2 runs (20 atoms): 74 to 80 s each on 16 vCPUs (Intel Xeon).", "r²SCAN, HSE06, dielectric-dependent hybrid and spin–orbit levels of a strained layer in the DFT code, 2 runs (20 atoms): 34 to 84 s each on 16 vCPUs (AMD EPYC).", "r²SCAN relaxation of the superlattice (120 atoms): 35 s on 16 vCPUs (AMD EPYC)."]}